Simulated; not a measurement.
{"formula": "Cu2CdO4", "space_group": "I4_1/amd", "property": "lattice thermal conductivity", "of": {"temperature_K": 600}, "method": {"name": "the phonons' Boltzmann equation by relaxation times, with three-phonon and isotope scattering, and wave-like tunnelling between branches, on forces from r²SCAN", "program": "The DFT code and phono3py 4.13, with our own scripts for the force constants", "known_error": "In our tests near 300 K, some in PBEsol, crystals that were too anharmonic for this method or had imaginary modes came out at 0.3 to 4 times the measured value."}, "notes": ["The crystal is taken as perfectly ordered, and any mixing of its elements on one kind of site, as in a solid solution, would usually lower the conductivity, and greatly if their masses differ widely.", "Wavevectors q are in the reciprocal axes of the conventional cell.", "The remaining notes are on the crystal's structure and ground state.", "The gap of an oxide of Zn, Cd, In or tetravalent Sn in r²SCAN is often half the real one."], "caution": "Some of these results are doubtful; see the notes after them.", "values": {"conductivity_W_per_m_K": null}, "structure": {"origin_choice": 2, "cell": {"a": 5.452, "c": 11.532}, "sites": [["Cu", "8c", 0, 0, 0], ["Cd", "4b", 0, 0.25, 0.375], ["O", "16h", 0, 0.0279, 0.7609]], "relaxed_in": "r²SCAN", "starting_structure": "a calculated one from the Alexandria database"}, "ground_state": {"method": "r²SCAN", "program": "dft", "energy_above_hull_meV_per_atom": 76, "magnetic_order": "none"}, "notes_on_the_results": {"notes": ["The conductivity isn't settled, since the fitted force constants give imaginary phonons, among them one of 11i cm⁻¹ at q = (2/9, 0, 0) (in the Brillouin zone of I4_1/amd), moving the atoms mostly perpendicular to c, with 50% of its kinetic energy on Cu, 26% on O and 24% on Cd, so the crystal may be unstable at 0 K in this method, though the error from the fit or the k-points can be as large in a soft mode.", "With the imaginary modes simply left out, phono3py gives 5.2 W/(m K) at 600 K, as a mean over directions, with principal values from 0.54 to 7.6. That is by relaxation times and tunnelling, and without four-phonon scattering. It may be far off, and counts as no value. In our test in DFT, five real crystals with modes of up to 110i cm⁻¹ came out at 0.3 to 1.9 times their measured conductivities.", "Its harmonic spectrum, by frozen waves, leaves it unsettled whether any mode is imaginary. The lowest came out at 7i cm⁻¹ at q = (1/4, 0, 0).", "The remaining notes are on the crystal's structure and ground state.", "The crystal lies 76 meV per atom above another structure of this formula, one from the Materials Project in space group I4_1/a."]}, "run_times": {"this_property": ["Drawing of randomly displaced supercells: 2 s on 4 vCPUs (AMD EPYC).", "r²SCAN single point, 70 runs: from 7 s (42 atoms, 18 k-points) to 36 s (70 atoms, 24 k-points) on 16 vCPUs (AMD EPYC), summing to 20 min.", "r²SCAN single point, 6 runs (42 atoms): from 20 s (9 k-points) to 26 s (12 k-points) on 4 vCPUs (AMD EPYC), summing to 2.4 min.", "r²SCAN DFPT permittivity and Born charges with their ground state (14 atoms, 147 k-points, further k-points of its own for the field's response): 19 s on 16 vCPUs (AMD EPYC).", "phono3py, harmonic phonons, after a fit of force constants to given forces (14 atoms, 486 q-points): 30 s on 16 vCPUs (AMD EPYC).", "phono3py, phonon Boltzmann transport by relaxation times with three-phonon scattering, after a fit of force constants to given forces (14 atoms, 486 q-points): 87 s on 16 vCPUs (AMD EPYC).", "Together these used 6.0 vCPU-hours."]}}